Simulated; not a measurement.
{"formula": "C10H17NO3", "space_group": "P2_1", "property": "band gap", "method": {"name": "HSE06, without phonons or spin–orbit coupling, but for the values that name the coupling", "program": "dft", "known_error": "In our tests on crystals of molecules or rare-gas atoms, HSE06's gap was 2 to 4.6 eV narrower than our G₀W₀'s and 3.8 narrower than one measured band gap, though 0.3 above one edge of absorption."}, "values": {"band_gap_eV": 6.36, "gap_type": "direct", "valence_top_at": "Γ", "conduction_bottom_at": "Γ", "least_direct_gap_eV": 6.36, "band_gap_with_spin_orbit_eV": 6.36}, "structure": {"cell": {"a": 5.653, "b": 7.84, "c": 11.24, "beta": 100.7}, "sites": [["C", "2a", 0.0257, 0, 0.3869], ["C", "2a", 0.1049, 0.3208, 0.0233], ["C", "2a", 0.1804, 0.4899, 0.2153], ["C", "2a", 0.1987, 0.5421, 0.5613], ["C", "2a", 0.2657, 0.3646, 0.5224], ["C", "2a", 0.2699, 0.2919, 0.6485], ["C", "2a", 0.2947, 0.3846, 0.1276], ["C", "2a", 0.4365, 0.7286, 0.7135], ["C", "2a", 0.4547, 0.4071, 0.7274], ["C", "2a", 0.4904, 0.4819, 0.0799], ["H", "2a", 0.0291, 0.7444, 0.9421], ["H", "2a", 0.0137, 0.4282, 0.9724], ["H", "2a", 0.0602, 0.0927, 0.3194], ["H", "2a", 0.0382, 0.4185, 0.2469], ["H", "2a", 0.0996, 0.6043, 0.1695], ["H", "2a", 0.1247, 0.3105, 0.4538], ["H", "2a", 0.1857, 0.9862, 0.4579], ["H", "2a", 0.1807, 0.6445, 0.495], ["H", "2a", 0.1871, 0.2425, 0.9618], ["H", "2a", 0.3131, 0.5302, 0.293], ["H", "2a", 0.2965, 0.1554, 0.6624], ["H", "2a", 0.3594, 0.8683, 0.2727], ["H", "2a", 0.3754, 0.0327, 0.8467], ["H", "2a", 0.4087, 0.5872, 0.023], ["H", "2a", 0.4244, 0.4128, 0.8204], ["H", "2a", 0.439, 0.3615, 0.4933], ["H", "2a", 0.4195, 0.8993, 0.9759], ["O", "2a", 0.0343, 0.3365, 0.6718], ["O", "2a", 0.333, 0.8573, 0.6685], ["O", "2a", 0.3925, 0.2239, 0.1855], ["N", "2a", 0.3954, 0.5717, 0.6646]], "relaxed_in": "r²SCAN+rVV10", "starting_structure": "a measured one from the Crystallography Open Database"}, "ground_state": {"method": "r²SCAN+rVV10", "program": "dft", "energy_above_hull_meV_per_atom": 148, "band_gap_eV": 5.24, "magnetic_order": "none"}, "notes_on_the_results": {"notes": ["Spin–orbit coupling doesn't change the gap in r²SCAN on this structure, and so is taken not to change HSE06's.", "The remaining notes are on the crystal's structure and ground state.", "Its volume ends 6% smaller than in the measured structure from which it began. The calculation leaves out thermal and zero-point expansion."]}, "run_times": {"this_property": ["HSE06 single point with band energies (62 atoms, 18 k-points, bands at 7 k-points): 57 s on 16 vCPUs (Intel Xeon).", "r²SCAN single point, 2 runs (62 atoms): 16 s (24 k-points) and 29 s (90 k-points) on 16 vCPUs (Intel Xeon).", "r²SCAN single point with band energies, 2 runs (62 atoms, 24 k-points): 13 s (bands at 20 k-points) and 39 s (bands at 74 k-points) on 16 vCPUs.", "r²SCAN+SOC single point with band energies (62 atoms, 24 k-points, with a search for the band edges over many further k-points): 1.9 min on 16 vCPUs (AMD EPYC).", "Together these used 71 vCPU-minutes.", "Of these, the runs added for a study of the band edges with spin–orbit coupling (methods run: r²SCAN, r²SCAN+SOC) used 56 vCPU-minutes.", "A calculation may also rest on runs that weren't added for it."]}}